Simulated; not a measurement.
{"formula": "MgGa2Te4", "space_group": "I-42m", "property": "phonon spectrum", "method": {"name": "harmonic phonons by finite displacements in r²SCAN+rVV10", "program": "The DFT code for the forces and phonopy 4.13 for the interpolation, with our own scripts for the force constants and sums", "known_error": "In our tests of r²SCAN on insulators without moments, the highest optical frequency at Γ, without any longitudinal shift, was typically 1.3% from the measured one (91 crystals) and the entropy at 298 K 1.2% (62), with nine in ten within about 6 and 4%, but one soft polar mode was 30% too low."}, "notes": ["The force constants are from frozen waves at 4 distinct wavevectors, on a superlattice that is at least 11 Å across.", "The LO–TO splitting is from Born charges and ε∞ found by perturbation theory with r²SCAN.", "The optical frequencies at Γ are without the shift of the longitudinal modes.", "The sums over the modes are given whether or not the crystal survives to each temperature, and leave out anharmonicity and thermal expansion.", "An instability between the calculated wavevectors could be missed, as could a weak one to a uniform strain.", "The Debye temperature is that of a Debye spectrum with the same mean frequency, and can lie far from the usual one, which rests on the sound waves.", "The dispersion's lines are in the reciprocal axes of the conventional cell, and run from Γ up to the wave that doubles the primitive cell. A point with * is interpolated, which is least sure for the lowest branches, and can make a real mode imaginary. At ζ = 0 the longitudinal modes have their shift for that direction.", "Wavevectors q are in the reciprocal axes of the conventional cell.", "The values leave out spin–orbit coupling.", "The remaining notes are on the crystal's structure and ground state.", "Without spin–orbit coupling, a narrow gap in r²SCAN+rVV10 of a compound of Sb, Te, Hg or Tl can be too wide as well as too narrow.", "With spin–orbit coupling a gap in r²SCAN+rVV10 is usually too narrow, so it needn't be nearer the real one than the gap without."], "caution": "The crystal's structure or ground state is in some doubt; see the notes after the results.", "structure": {"cell": {"a": 5.957, "c": 12.484}, "sites": [["Mg", "2a", 0, 0, 0], ["Ga", "4d", 0, 0.5, 0.25], ["Te", "8i", 0.2255, 0.2255, 0.3773]], "relaxed_in": "r²SCAN+rVV10", "starting_structure": "a calculated one from the Alexandria database"}, "values": {"has_imaginary_modes": false, "highest_frequency_cm-1": 273, "optical_frequencies_at_gamma_cm-1": [58, 58, 69, 81, 81, 97, 106, 130, 140, 180, 180, 190, 191, 191, 222, 251, 264, 264], "highest_longitudinal_frequency_at_gamma_cm-1": 273, "frequencies_at_zone_boundary_cm-1": {"q = (1/2, 1/2, 0)": [33, 34, 42, 43, 52, 60, 60, 83, 101, 127, 131, 135, 180, 183, 191, 200, 210, 213, 247, 267, 272], "q = (0, 0, 1)": [35, 35, 53, 53, 56, 56, 73, 73, 81, 121, 128, 136, 178, 178, 186, 195, 195, 240, 261, 272, 272], "q = (1/2, 0, 1/2)": [40, 46, 60, 64, 68, 70, 84, 86, 86, 105, 118, 126, 185, 186, 194, 195, 202, 205, 242, 268, 273]}, "dispersion_cm-1": {"(ζ, 0, 0)": {"ζ = 0": [0, 0, 0, 58, 58, 69, 81, 81, 97, 106, 130, 140, 180, 189, 190, 191, 202, 222, 251, 264, 273], "ζ = 1/4*": [24, 34, 43, 60, 69, 69, 75, 78, 95, 105, 126, 135, 181, 189, 192, 193, 201, 216, 245, 266, 273], "ζ = 1/2*": [42, 44, 55, 65, 69, 74, 84, 85, 85, 105, 119, 124, 184, 188, 192, 199, 200, 204, 242, 268, 273], "ζ = 3/4*": [40, 46, 52, 55, 64, 70, 73, 78, 85, 119, 120, 129, 183, 184, 185, 195, 196, 226, 253, 270, 273], "ζ = 1": [35, 35, 53, 53, 56, 56, 73, 73, 81, 121, 128, 136, 178, 178, 186, 195, 195, 240, 261, 272, 272]}, "(ζ, ζ, 0)": {"ζ = 0": [0, 0, 0, 58, 58, 69, 81, 81, 97, 106, 130, 140, 180, 189, 190, 191, 202, 222, 251, 264, 273], "ζ = 1/8*": [15, 19, 36, 58, 65, 69, 77, 80, 94, 107, 128, 138, 181, 190, 190, 192, 202, 220, 248, 265, 273], "ζ = 1/4*": [26, 39, 52, 59, 63, 71, 71, 79, 88, 112, 128, 133, 181, 189, 192, 196, 202, 214, 244, 268, 271], "ζ = 3/8*": [32, 42, 49, 54, 55, 56, 63, 80, 98, 121, 132, 132, 181, 185, 192, 200, 205, 212, 245, 268, 271], "ζ = 1/2": [33, 34, 42, 43, 52, 60, 60, 83, 101, 127, 131, 135, 180, 183, 191, 200, 210, 213, 247, 267, 272]}, "(0, 0, ζ)": {"ζ = 0": [0, 0, 0, 58, 58, 69, 81, 81, 98, 106, 130, 140, 180, 180, 190, 191, 191, 240, 261, 264, 264], "ζ = 1/4*": [12, 12, 20, 58, 58, 67, 80, 80, 94, 109, 131, 139, 180, 180, 190, 192, 192, 240, 261, 265, 265], "ζ = 1/2*": [23, 23, 38, 57, 57, 63, 77, 77, 88, 115, 133, 135, 179, 179, 188, 193, 193, 240, 261, 268, 268], "ζ = 3/4*": [32, 32, 51, 54, 54, 58, 74, 74, 83, 119, 130, 135, 179, 179, 187, 195, 195, 240, 261, 271, 271], "ζ = 1": [35, 35, 53, 53, 56, 56, 73, 73, 81, 121, 128, 136, 178, 178, 186, 195, 195, 240, 261, 272, 272]}}, "density_of_states": {"bin_width_cm-1": 20, "percent_of_modes": [0, 6, 14, 15, 7, 5, 10, 0, 0, 21, 6, 1, 5, 10]}, "mean_frequency_cm-1": 137, "mean_frequency_by_element_cm-1": {"Mg": 236, "Ga": 157, "Te": 102}, "debye_temperature_of_the_mean_frequency_K": 263, "widest_gap_cm-1": 38, "branch_groups": [{"branches": 12, "range_cm-1": [0, 140], "kinetic_energy_percent": {"Te": 82, "Ga": 15}}, {"branches": 9, "range_cm-1": [178, 273], "kinetic_energy_percent": {"Ga": 47, "Mg": 29, "Te": 24}}], "zero_point_energy_meV_per_atom": 25.5, "vibrational_free_energy_meV_per_atom": {"50 K": 24, "100 K": 18, "200 K": -8, "298 K": -44, "600 K": -201, "1000 K": -468}, "vibrational_entropy_J_per_K_mol_atoms": {"50 K": 7.2, "100 K": 17.0, "200 K": 31.2, "298 K": 40.5, "600 K": 57.5, "1000 K": 70.2}, "isochoric_heat_capacity_J_per_K_mol_atoms": {"50 K": 10.5, "100 K": 17.8, "200 K": 22.6, "298 K": 23.8, "600 K": 24.7, "1000 K": 24.8}, "isochoric_specific_heat_at_298_K_J_per_g_K": 0.247, "mean_on_site_force_constant_N_per_m": {"Mg": 86, "Ga": 119, "Te": 104}, "rms_displacement_along_one_axis_at_298_K_Å": {"Mg": 0.132, "Ga": 0.121, "Te": 0.118}, "rms_displacement_along_one_axis_at_0_K_Å": {"Mg": 0.062, "Ga": 0.047, "Te": 0.042}, "rms_displacement_by_axis_at_298_K_Å": {"Mg": {"c": 0.126, "perpendicular to c": 0.135}, "Ga": {"c": 0.128, "perpendicular to c": 0.117}, "Te": {"c": 0.119, "perpendicular to c": 0.118}}}, "ground_state": {"method": "r²SCAN+rVV10", "program": "dft", "energy_above_hull_meV_per_atom": 19, "magnetic_order": "none"}, "notes_on_the_results": {"notes": ["The zone's boundary is listed only where a wave doubles the cell. The softest mode there has 75% of its kinetic energy on Te and 18% on Ga. Mg moves furthest.", "The remaining notes are on the crystal's structure and ground state.", "The crystal lies 19 meV per atom above another structure of this formula, one built by analogy with a form of ZnGa₂Te₄, in space group I-4."]}, "run_times": {"this_property": ["r²SCAN+rVV10 single point (7 atoms, 256 k-points): 23 s on 4 vCPUs (Intel Xeon).", "r²SCAN+rVV10 single point, 29 runs: from 16 s (7 atoms, 256 k-points) to 57 s (14 atoms, 128 k-points) on 16 vCPUs, summing to 18 min.", "r²SCAN DFPT permittivity and Born charges with their ground state (7 atoms, 147 k-points, 8×8×8 k-mesh for the density and further k-points of its own for the field's response): 1.8 min on 16 vCPUs (Intel Xeon).", "phonopy, phonon spectrum and thermal properties from given force constants (7 atoms): 2 s on 4 vCPUs (AMD EPYC).", "phonopy, phonon density of states from given force constants (7 atoms): 2 s on 4 vCPUs (AMD EPYC).", "phonopy, phonon dispersion from given force constants (7 atoms): 1 s on 4 vCPUs (AMD EPYC).", "Together these used 5.2 vCPU-hours."]}}